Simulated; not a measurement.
{"formula": "Cs2AgScCl6", "space_group": "Fm-3m", "property": "effective masses", "method": {"name": "r²SCAN+rVV10 without spin–orbit coupling or phonons, as the bare bands' conductivity masses, averaged over each edge's carriers at 300 K", "program": "The DFT code and BoltzTraP2 26.3.1"}, "notes": ["The distance to the next band is the least at one k-point, among the states within 0.1 eV of the edge.", "Spin–orbit coupling splits a degenerate valence top, and in our tests on nine cubic crystals made the holes' density-of-states mass 1.8 times lighter.", "The remaining notes are on the crystal's structure and ground state.", "r²SCAN+rVV10 puts Cu's and Ag's filled d levels too high, so such a compound's gap is typically 1 to 2 eV too narrow, and can close."], "caution": "Some of these results are doubtful; see the notes after them.", "structure": {"cell": {"a": 10.376}, "sites": [["Cs", "8c", 0.25, 0.25, 0.25], ["Ag", "4a", 0, 0, 0], ["Sc", "4b", 0.5, 0.5, 0.5], ["Cl", "24e", 0.2604, 0, 0]], "relaxed_in": "r²SCAN+rVV10", "starting_structure": "a calculated one from the Materials Project"}, "values": {"electron_mass_mₑ": 10, "electron_density_of_states_mass_mₑ": 24, "effective_density_of_conduction_states_at_300_K_per_cm3": 2.9e+21, "conduction_bottom_at": "X", "distance_to_the_next_conduction_band_eV": 0.0, "hole_mass_mₑ": 1.2, "hole_density_of_states_mass_mₑ": 9.0, "effective_density_of_valence_states_at_300_K_per_cm3": 6.8e+20, "valence_top_at": "L", "distance_to_the_next_valence_band_eV": 0.0}, "ground_state": {"method": "r²SCAN+rVV10", "program": "dft", "energy_above_hull_meV_per_atom": 0, "magnetic_order": "none"}, "notes_on_the_results": {"notes": ["Two bands meet at the valence top, to within 5 meV.", "HSE06 puts the conduction bottom at Γ, so the electrons' masses may differ from these."], "on_the_method": {"known_error": "We have no test on bands as narrow as its electrons', whose masses depend strongly on the functional, and whose real carriers often hop as small polarons, while in our tests the holes' masses of nine semiconductors were 13% off HSE06's."}}, "run_times": {"this_property": ["r²SCAN+rVV10 single point with band energies, 2 runs (10 atoms, 3×3×3 k-mesh): 5 s (bands at 1 k-point) and 6 s (bands at 16 k-points) on 4 vCPUs (Intel Xeon).", "r²SCAN+rVV10 single point with band energies, 5 runs (10 atoms, 3×3×3 k-mesh): from 5 s (bands at 96 k-points) to 14 s (bands at 320 k-points) on 16 vCPUs (AMD EPYC), summing to 44 s.", "BoltzTraP2, band interpolation and Boltzmann transport (10 atoms, 6 bands, 419 irreducible k-points): 11 s on 4 vCPUs (Intel Xeon).", "Together these used 13 vCPU-minutes."]}}